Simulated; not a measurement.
{"formula": "C3H10Cl2N2O4", "space_group": "P-1", "property": "relaxed structure and formation energy", "method": {"name": "r²SCAN+rVV10", "program": "dft", "known_error": "On molecular and organic crystals with hydrogen in our tests, none with a Hubbard U, it put 14 formation energies 0.1 eV per atom below their measured enthalpies, and made volumes 5% too small, on average. Its competing phases and elements may have used any of our builds. Put on one zero, their energies agreed within 0.13 meV per atom in nine of ten, but about one magnetic run in fifty ended in another state."}, "notes": ["The hull is built from a list of measured and predicted phases of these elements, in the same method. Most of those were relaxed by a learned potential and then loosely by DFT, which in a few left the potential's cell as it was.", "The formation energy leaves out zero-point energy, which matters with so much hydrogen, and in our tests those of compounds rich in N–H bonds lay 0.06 to 0.19 eV per atom below their measured enthalpies.", "The cohesive energy is relative to free atoms, and not to free molecules.", "An organic compound can lie far above the hull and still keep, since its bonds change only over high barriers.", "The groups are judged by their atoms' distances, and leave out bonds to metals.", "A label such as C1 counts that element's sites, in the structure's order.", "The formation energy is relative to graphite, H₂ molecules, O₂ molecules, N₂ molecules and Cl₂ molecules.", "Our list of phases has no other structure of this formula, so none was compared.", "In a crystal of molecules, the gap in r²SCAN+rVV10 was typically 35 to 45% narrower than by G₀W₀ in our tests."], "values": {"formation_energy_eV_per_atom": -0.199, "energy_above_hull_meV_per_atom": 654, "cohesive_energy_eV_per_atom": 3.54, "band_gap_eV": 6.18, "gap_is_direct": false, "least_direct_gap_eV": 6.25, "density_g_per_cm3": 1.76, "volume_Å3_per_atom": 9.4, "magnetic_order": "none", "covalent_groups_of_non_metals_per_formula_unit": {"C3H10ClN2": 1, "ClO4": 1}, "dimensions_of_bonding": 0, "is_polar": false, "nearest_neighbours_Å": {"H–N": 1.02, "C–H": 1.08, "N–N": 1.44, "O–Cl": 1.44, "C–Cl": 1.76}, "neighbours": {"C1 and C3": "3 H at 1.08 to 1.09 Å and 1 N at 1.49 to 1.50 Å", "C2": "2 H at 1.09 Å (112° apart), 1 N at 1.51 Å and 1 Cl at 1.76 Å (N–C–Cl 111°)", "H1 and H5": "1 N at 1.02 Å, facing 1 O at 2.02 to 2.09 Å (N–H···O 153 to 164°)", "H2, H3, H4, H6, H7, H8, H9 and H10": "1 C at 1.08 to 1.09 Å", "O1, O2, O3 and O4": "1 Cl at 1.44 to 1.46 Å", "N1": "1 N at 1.44 Å and 3 C (1 at 1.49, 1 at 1.50 and 1 at 1.51 Å)", "N2": "2 H at 1.02 Å (107° apart) and 1 N at 1.44 Å", "Cl1": "1 C at 1.76 Å", "Cl2": "4 O (1 at 1.44, 2 at 1.45 and 1 at 1.46 Å)"}, "lowest_mixture_of_other_formulas": [{"formula": "NH4Cl", "space_group": "P-43m", "share_of_atoms": 0.571, "formation_energy_eV_per_atom": -0.706, "structure_is_from": "the Materials Project"}, {"formula": "CO2", "space_group": "Pa-3", "share_of_atoms": 0.214, "formation_energy_eV_per_atom": -1.384, "structure_is_from": "the Materials Project"}, {"formula": "H2O", "space_group": "R-3", "share_of_atoms": 0.143, "formation_energy_eV_per_atom": -1.067, "structure_is_from": "the Materials Project"}, {"formula": "C", "share_of_atoms": 0.071}], "energy_above_that_mixture_meV_per_atom": 654}, "measured": ["Measured at 100 K: a = 5.990 Å, b = 7.476 Å, c = 9.347 Å, α = 93.62°, β = 101.10° and γ = 91.12° (RSC Advances, 2012; COD 7238570). The relaxed volume is 3.6% smaller. In the measured cell, the relaxed fractional coordinates put every atom but H within 0.06 Å of its measured place, and every H within 0.19 Å. A measured place of H is often rough, above all where it was found with X-rays, which hardly see H and put it too near the atom that it is bonded to.", "Measured: volume 9.76 Å³/atom (100 K, diffraction)."], "structure": {"cell": {"a": 5.922, "b": 7.376, "c": 9.241, "alpha": 93.21, "beta": 101.47, "gamma": 91.25}, "sites": [["C", "2i", 0.1418, 0.1159, 0.3108], ["C", "2i", 0.1462, 0.7522, 0.8843], ["C", "2i", 0.1989, 0.741, 0.6307], ["H", "2i", -0.0056, 0.5375, 0.2958], ["H", "2i", 0.0432, -0.0121, 0.2881], ["H", "2i", 0.1079, 0.7302, 0.5165], ["H", "2i", 0.2225, 0.1372, 0.4269], ["H", "2i", 0.2203, 0.4471, 0.2446], ["H", "2i", 0.2403, 0.8824, 0.9029], ["H", "2i", 0.2691, 0.1212, 0.2411], ["H", "2i", 0.2606, 0.6388, 0.9036], ["H", "2i", 0.2948, 0.8699, 0.6576], ["H", "2i", 0.3116, 0.6272, 0.6537], ["O", "2i", 0.2082, 0.2495, 0.6816], ["O", "2i", 0.4121, 0.7793, 0.3601], ["O", "2i", 0.4858, 0.1042, 0.8529], ["O", "2i", 0.484, 0.5776, 0.1662], ["N", "2i", 0.0206, 0.7334, 0.7249], ["N", "2i", 0.109, 0.4358, 0.3154], ["Cl", "2i", 0.0489, 0.2543, 0.9944], ["Cl", "2i", 0.4515, 0.2488, 0.7518]], "relaxed_in": "r²SCAN+rVV10", "before_relaxation": {"source": "a measured one from the Crystallography Open Database", "space_group": "P-1", "cell": {"a": 5.99, "b": 7.476, "c": 9.347, "alpha": 93.62, "beta": 101.1, "gamma": 91.12}, "sites": [["C", "2i", 0.1351, 0.1196, 0.3097], ["C", "2i", 0.1489, 0.7535, 0.8837], ["C", "2i", 0.2015, 0.7371, 0.6318], ["H", "2i", 0.022, 0.5316, 0.2954], ["H", "2i", 0.0478, 0.0063, 0.2904], ["H", "2i", 0.1252, 0.735, 0.5317], ["H", "2i", 0.204, 0.1393, 0.4123], ["H", "2i", 0.2036, 0.4562, 0.2577], ["H", "2i", 0.2274, 0.8713, 0.9018], ["H", "2i", 0.2407, 0.1271, 0.2456], ["H", "2i", 0.2514, 0.6542, 0.9014], ["H", "2i", 0.2859, 0.8467, 0.6592], ["H", "2i", 0.3028, 0.6351, 0.6526], ["O", "2i", 0.2117, 0.2467, 0.6817], ["O", "2i", 0.4153, 0.7817, 0.3599], ["O", "2i", 0.484, 0.1058, 0.8492], ["O", "2i", 0.4875, 0.5829, 0.1697], ["N", "2i", 0.0255, 0.733, 0.7269], ["N", "2i", 0.1017, 0.4371, 0.3116], ["Cl", "2i", 0.0464, 0.2535, 0.9968], ["Cl", "2i", 0.4502, 0.2464, 0.7505]]}}, "notes_on_the_results": {"notes": ["DFT reaches this structure both by itself and after a learned potential has taken the relaxation's first steps. No distortion of lower symmetry was looked for, except any that an order of spins or orbitals brings, so the crystal may be unstable against one.", "The strongest bonds, judged by their lengths, form separate C₃H₁₀N₂Cl and ClO₄ groups, and the shortest contact between those is H–O at 2.02 Å. Between atoms other than H it is C–O at 2.99 Å.", "The relaxed crystal is itself among the listed phases, and the Materials Project or the COD lists a sample in its space group.", "No moments survive from a start with parallel spins.", "The band gap is indirect, from Γ to a point near k = (0.33, 0, −0.33). The least direct gap lies at a point near k = (−0.25, 0.06, 0.31). Here k is in the reciprocal axes of the conventional cell."]}, "run_times": {"relaxation_and_ground_state": ["The learned potential PET-MAD, first guess at the structure, which DFT may not use (42 atoms): 21 s on 4 vCPUs (AMD EPYC).", "r²SCAN+rVV10 single point, 2 runs (42 atoms, 24 k-points, spin-polarised): 9 to 12 s each on 16 vCPUs (AMD EPYC).", "r²SCAN+rVV10 relaxation, 4 runs (42 atoms): from 8 s (18 k-points, 3 steps) to 25 s (24 k-points, 11 steps) on 16 vCPUs (AMD EPYC), summing to 69 s.", "r²SCAN+rVV10 single point with band energies, 2 runs (42 atoms, 24 k-points): 12 s (bands at 44 k-points) and 18 s (bands at 107 k-points) on 16 vCPUs (AMD EPYC).", "Together these used 33 vCPU-minutes."]}}